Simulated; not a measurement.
{"formula": "PbCo2(AsO4)2", "space_group": "R-3", "property": "magnetic ground state among collinear orders", "method": {"name": "r²SCAN+U (U = 2.3 eV on Co)", "program": "dft", "known_error": "On oxides and halides with a U in our tests, it told rightly whether a magnet has a net moment or is an antiferromagnet in 158 of 184, missed measured ordered moments by 0.3 μB on average, and gave an order to 10 of 11 that really have none. Its competing phases and elements may have used any of our builds. Put on one zero, their energies agreed within 0.13 meV per atom in nine of ten, but about one magnetic run in fifty ended in another state."}, "notes": ["The moments are spins alone, and a site's is that within a sphere whose radius is about 0.4 of its atom's shortest bond.", "A label such as O2 counts that element's sites, in the structure's order.", "The values with spin–orbit coupling rest on a further run, with no atom moved and the spins started along c. All the others leave it out.", "In our tests on oxides, the gap in r²SCAN with a U missed measured ones by 0.5 eV on average, and was about as often too wide as too narrow.", "With spin–orbit coupling a gap in r²SCAN+U is usually too narrow, so it needn't be nearer the real one than the gap without."], "caution": "Some of these results are doubtful; see the notes after them.", "structure": {"cell": {"a": 4.999, "c": 22.245}, "sites": [["Pb", "3a", 0, 0, 0], ["Co", "6c", 0, 0, 0.1716], ["As", "6c", 0, 0, 0.4206], ["O", "6c", 0, 0, 0.3459], ["O", "18f", -0.0014, 0.349, 0.7786]], "relaxed_in": "r²SCAN+U (U = 2.3 eV on Co)", "starting_structure": "a calculated one from the Open Quantum Materials Database"}, "values": {"magnetic_order": "antiferromagnetic", "kind_of_order_is_decided_in_this_method": true, "net_moment_μB_per_formula_unit": 0.0, "site_moments_μB": {"Co": [2.61, -2.61], "O2": [0.05, -0.05, 0.0]}, "with_spin_orbit": {"sizes_of_spin_moments_μB": {"Co": 2.61}}, "without_it_on_the_same_k_points": {"sizes_of_spin_moments_μB": {"Co": 2.61}}, "list_of_orders": [{"order": "the ground state's order (spins opposed in 1/3 of the Co–Co pairs at 2.89 Å, all at 5.78 Å and all at 7.64 Å)", "energy_meV_per_magnetic_atom": -0.5}, {"order": "spins opposed in 1/3 of the Co–Co pairs at 2.89 Å, all at 5.78 Å and none at 7.64 Å", "energy_meV_per_magnetic_atom": -0.4}, {"order": "spins opposed in none of the Co–Co pairs at 2.89 Å, none at 5.78 Å and all at 7.64 Å", "energy_meV_per_magnetic_atom": -0.1}, {"order": "parallel spins", "energy_meV_per_magnetic_atom": 0}, {"order": "spins opposed in all of the Co–Co pairs at 2.89 Å, all at 5.78 Å and all at 7.64 Å", "energy_meV_per_magnetic_atom": 8.5}]}, "ground_state": {"method": "r²SCAN+U", "program": "dft", "energy_above_hull_meV_per_atom": 12}, "notes_on_the_results": {"notes": ["By their coarse meshes of k-points, the list's energies can be several meV off.", "Spins are opposed in 1/3 of the Co–Co pairs at 2.89 Å. The spins form (012) layers 1.3 to 2.8 Å apart, two up and two down.", "This is the lowest state found from ten collinear starts. The list's distances and energies, per Co, are from rougher runs with fewer k-points, on the structure relaxed from parallel spins. With the two compared states relaxed and with the full k-points, this state lies 0.5 meV per Co below parallel spins. The list leaves out further states, from +1.3 up.", "The electrons with a U may settle in several states, and this is the lowest that a search found in this cell."]}}